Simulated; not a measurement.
{"formula": "Ce(AsO4)F", "space_group": "Pnma", "property": "effective masses", "method": {"name": "r²SCAN without spin–orbit coupling or phonons, as the bare bands' conductivity masses, averaged over each edge's carriers at 300 K", "program": "The DFT code and BoltzTraP2 26.3.1"}, "notes": ["A carrier's mass is the harmonic mean over directions.", "The distance to the next band is the least at one k-point, among the states within 0.1 eV of the edge.", "A density-of-states mass gives the effective density of states at 300 K, and can lie under the conductivity mass where a band isn't parabolic.", "Values are capped at 50 mₑ. A heavier mass is only rough, and the interpolation's noise can make it far too light.", "The remaining notes are on the crystal's structure and ground state.", "The gap in r²SCAN is typically 20 to 30% too narrow, by our tests."], "caution": "Some of these results are doubtful; see the notes after them.", "structure": {"cell": {"a": 8.727, "b": 7.115, "c": 6.642}, "sites": [["Ce", "4c", 0.0462, 0.25, 0.1487], ["As", "4c", 0.3975, 0.25, 0.8238], ["O", "4c", 0.0213, 0.25, 0.4843], ["O", "4c", 0.2154, 0.25, 0.8995], ["O", "8d", 0.0703, 0.5679, 0.1639], ["F", "4c", 0.2923, 0.25, 0.2984]], "relaxed_in": "r²SCAN", "starting_structure": "a measured one from the Crystallography Open Database"}, "values": {"electron_mass_mₑ": "over 50", "electron_masses_by_direction_mₑ": {"along b": "over 50", "along c": "over 50", "along a": "over 50"}, "electron_density_of_states_mass_mₑ": 36, "effective_density_of_conduction_states_at_300_K_per_cm3": 5.4e+21, "conduction_bottom_at": "Γ", "distance_to_the_next_conduction_band_eV": 0.0, "hole_mass_mₑ": 3.3, "hole_masses_by_direction_mₑ": {"along a": 2.3, "along c": 4.3, "along b": 4.4}, "hole_density_of_states_mass_mₑ": 3.1, "effective_density_of_valence_states_at_300_K_per_cm3": 1.4e+20, "valence_top_at": "Γ", "distance_to_the_next_valence_band_eV": 0.1}, "ground_state": {"method": "r²SCAN", "program": "dft", "energy_above_hull_meV_per_atom": 0, "magnetic_order": "none"}, "notes_on_the_results": {"notes": ["Electrons, whose edge lies at Γ: 99 mₑ along b, 100 along c and 140 along a, with a harmonic mean of 110. Their density-of-states mass, with all bands and valleys, is 36.0 mₑ. At the edge's own wavevector, the next band lies 0.03 eV higher. Among the states within 0.1 eV of the edge, that vertical distance falls to zero.", "The gap of these bands, 1.85 eV, is well under HSE06's with spin–orbit coupling, 3.17, so their edges may be other states than the real ones, or have other shapes.", "The conduction band may be cerium's 4f, which r²SCAN misplaces."], "on_the_method": {"known_error": "We have no test on bands as narrow as its electrons' and holes', whose masses depend strongly on the functional, and whose real carriers often hop as small polarons."}}, "run_times": {"this_property": ["r²SCAN single point with band energies, 5 runs (28 atoms, 24 k-points): from 21 s (bands at 31 k-points) to 85 s (bands at 320 k-points) on 16 vCPUs (AMD EPYC), summing to 4.2 min.", "BoltzTraP2, band interpolation and Boltzmann transport (28 atoms, 37 bands, 193 irreducible k-points): 12 s on 4 vCPUs (AMD EPYC).", "Together these used 67 vCPU-minutes."]}}